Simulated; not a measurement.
{"formula": "LiBaUSe3", "space_group": "P2_1/m", "property": "magnetic ground state among collinear orders", "method": {"name": "r²SCAN+rVV10", "program": "dft", "known_error": "On compounds of Ce, Yb and the actinides in our tests, it told rightly whether a magnet has a net moment or is an antiferromagnet in 29 of 41, and gave moments to 30 of 43 that have no magnetic order. Its competing phases and elements may have used any of our builds. Put on one zero, their energies agreed within 0.13 meV per atom in nine of ten, but about one magnetic run in fifty ended in another state."}, "notes": ["The moments are spins alone, and a site's is that within a sphere whose radius is about 0.4 of its atom's shortest bond.", "A label such as Se2 counts that element's sites, in the structure's order.", "The values with spin–orbit coupling rest on a further run, with no atom moved and the spins started along c. All the others leave it out. A small change in an actinide's spin doesn't show that the coupling matters little.", "A partly filled 5f shell has several states in r²SCAN, and a calculation can end in one that is up to 0.1 eV per atom above the lowest, with another gap and another ranking of the magnetic orders.", "The moments on uranium are the spins alone, without the orbital moment, which opposes the spin and is usually as large or larger. The real moments on uranium, and their order, may be quite different, or they may vanish.", "r²SCAN puts the filled 5f levels of uranium too high and the empty ones too low, which can close a gap.", "r²SCAN+rVV10 can give a metal moments that are too large, or that the real one lacks, and can choose the wrong order."], "caution": "Some of these results are doubtful; see the notes after them.", "values": {"magnetic_order": "antiferromagnetic", "kind_of_order_is_decided_in_this_method": true, "net_moment_μB_per_formula_unit": 0.0, "site_moments_μB": {"U": [2.62, -2.62], "Se2": [0.03, -0.03]}, "with_spin_orbit": {"sizes_of_spin_moments_μB": {"U": 2.48}}, "without_it_on_the_same_k_points": {"sizes_of_spin_moments_μB": {"U": 2.61}}, "list_of_orders": [{"order": "the ground state's order (spins opposed in none of the U–U pairs at 4.27 Å, none at 4.28 Å, all at 7.53 Å and none at 7.82 Å)", "energy_meV_per_magnetic_atom": -2.6}, {"order": "spins opposed in none of the U–U pairs at 4.27 Å, none at 4.28 Å, all at 7.53 Å and all at 7.82 Å", "energy_meV_per_magnetic_atom": -1.2}, {"order": "parallel spins", "energy_meV_per_magnetic_atom": 0}, {"order": "spins opposed in none of the U–U pairs at 4.27 Å, none at 4.28 Å, none at 7.53 Å and all at 7.82 Å", "energy_meV_per_magnetic_atom": 0.2}, {"order": "spins opposed in all of the U–U pairs at 4.27 Å, half at 4.28 Å, half at 7.53 Å and half at 7.82 Å", "energy_meV_per_magnetic_atom": 18.6}]}, "structure": {"cell": {"a": 8.923, "b": 4.267, "c": 9.274, "beta": 103.78}, "sites": [["Li", "2e", 0.0854, 0.25, 0.0901], ["Ba", "2e", 0.1881, 0.25, 0.7389], ["U", "2e", 0.6694, 0.25, 0.6616], ["Se", "2e", 0.1112, 0.25, 0.3675], ["Se", "2e", 0.5567, 0.25, 0.3327], ["Se", "2e", 0.7953, 0.25, 0.9821]], "relaxed_in": "r²SCAN+rVV10", "starting_structure": "a calculated one from the Alexandria database"}, "ground_state": {"method": "r²SCAN+rVV10", "program": "dft", "energy_above_hull_meV_per_atom": 23}, "notes_on_the_results": {"notes": ["By their coarse meshes of k-points, the list's energies can be several meV off.", "Spins are parallel out to 7.40 Å, and opposed in all of the U–U pairs at 7.53 Å and in none at 7.82 Å. The spins form alternating (1 0 −1) layers, 7.2 Å apart.", "This is the lowest state found from 11 collinear starts. The list's distances and energies, per U, are from rougher runs with fewer k-points, on the structure relaxed from parallel spins. With the full k-points, and relaxed only where that promised a gain, this state lies 2.5 meV per U below parallel spins. Relaxing this order promised next to no gain, so its structure is the one to which the parallel start relaxed. The list leaves out further states, from +3.1 up.", "The ground state's bands, in r²SCAN+rVV10, touch or overlap only slightly, and that functional can close a real gap."]}}